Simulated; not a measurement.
{"formula": "AgBr", "space_group": "Fm-3m", "property": "relaxed structure and ground state", "method": {"name": "PBE", "program": "dft", "in_general": "The crystal is relaxed with density functional theory in a plane-wave PAW code, using PBE, a GGA functional, with spin. DFT starts from a learned potential's guess (PET-MAD or PET-OMat) where that lies near the starting structure, and from the starting structure too where the guess goes far. A few collinear magnetic orders are tried wherever a moment survives, and the relaxation keeps the starting symmetry unless such an order lowers it. All this is at 0 K, for perfectly ordered crystals, without zero-point energy, spin–orbit coupling, a Hubbard U or long-range dispersion forces."}, "structure": {"cell": {"a": 5.841}, "sites": [["Ag", "4a", 0, 0, 0], ["Br", "4b", 0.5, 0.5, 0.5]], "relaxed_in": "PBE", "starting_structure": "a measured one from the Crystallography Open Database", "before_relaxation": {"space_group": "Fm-3m", "cell": {"a": 5.772}, "sites": [["Ag", "4a", 0, 0, 0], ["Br", "4b", 0.5, 0.5, 0.5]]}}, "values": {"volume_Å3_per_atom": 24.91, "density_g_per_cm3": 6.26, "formation_energy_eV_per_atom": -0.317, "band_gap_eV": 0.69, "least_direct_gap_eV": 2.44, "magnetic_order": "none"}, "measured": ["Measured at an unlisted temperature: a = 5.772 Å (Hull and Keen, Physical Review B, 1999; COD 9011682). The relaxed volume is 3.6% larger."], "notes_on_the_results": {"notes": ["Relaxed AgBr: space group Fm-3m, 2 atoms in the primitive cell, 24.91 Å³ per atom, 6.26 g/cm³", "Neighbours: Ag has 6 Br at 2.92 Å [AgBr₆ octahedron]. Br has 6 Ag at 2.92 Å.", "Formation energy: −0.317 eV per atom, from fcc Ag (space group Fm-3m) and solid Br₂ (space group Cmce).", "Magnetism: no moments. No lower state came from starting with parallel or opposed spins.", "Band gap (PBE): 0.69 eV, indirect, from L to Γ. The least direct gap is 2.44 eV, at Γ."]}, "run_times": {"this_calculation": ["PBE single point, 5 runs: from 1 s (2 atoms, 6×6×6 k-mesh, spin-polarised) to 1 s (2 atoms, 9×9×9 k-mesh) on 4 vCPUs, summing to 5 s.", "PBE relaxation (2 atoms, 7×7×7 k-mesh, 4 steps): 2 s on 4 vCPUs (Intel Xeon).", "PBE single point with band energies, 2 runs (2 atoms, 432 k-points): 1 s (bands at 97 k-points) and 1 s (bands at 12 k-points) on 4 vCPUs (Intel Xeon).", "Together these used 36 vCPU-seconds."]}}